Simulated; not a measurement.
{"formula": "Ba4Nb4O11", "space_group": "Cmmm", "property": "band gap", "method": {"name": "HSE06, without phonons or spin–orbit coupling", "program": "dft", "known_error": "In our tests HSE06 left no gap in two magnets that are measured to have one of about 1 eV or more."}, "notes": ["The calculation keeps the crystal's symmetry, so it could miss a gap that needs orbitals or charges to order, or atoms to pair.", "Spin–orbit coupling, which is left out, can open a gap in a partly filled 4d or 5d shell.", "An atomic sphere holds only a third to three quarters of a 4d or 5d ion's spin.", "The remaining notes are on the crystal's structure and ground state.", "Without a U, r²SCAN can turn an insulating oxide or halide with moments into a metal.", "r²SCAN can give a metal moments that are too large, or that the real one lacks, and can choose the wrong order."], "caution": "The crystal's structure or ground state is in some doubt; see the notes after the results.", "structure": {"cell": {"a": 8.184, "b": 8.239, "c": 8.186}, "sites": [["Ba", "8o", 0.2508, 0, 0.2497], ["Nb", "4i", 0, 0.2503, 0], ["Nb", "4j", 0, 0.2506, 0.5], ["O", "2a", 0, 0, 0], ["O", "2b", 0.5, 0, 0], ["O", "2c", 0.5, 0, 0.5], ["O", "4e", 0.25, 0.25, 0], ["O", "4f", 0.25, 0.25, 0.5], ["O", "8n", 0, 0.2467, 0.2512]], "relaxed_in": "r²SCAN", "starting_structure": "a calculated one from the Open Quantum Materials Database"}, "values": {"band_gap_eV": 0.0, "sizes_of_the_largest_moments_within_atomic_spheres_μB": {"Nb": 0.35}}, "ground_state": {"method": "r²SCAN", "program": "dft", "energy_above_hull_meV_per_atom": 93, "band_gap_eV": 0.0, "magnetic_order": "antiferromagnetic", "kind_of_order_is_decided_in_this_method": false}, "notes_on_the_results": {"notes": ["The remaining notes are on the crystal's structure and ground state.", "The magnetic order is undecided, since the lowest states are too close to rank with confidence."]}, "run_times": {"this_property": ["HSE06 single point with band energies, 2 runs (38 atoms, 32 k-points, bands at 11 k-points, spin-polarised): 2.4 to 4.7 min each on 32 vCPUs (AMD EPYC).", "PBEsol+U single point, 2 runs (38 atoms, 9 k-points, spin-polarised): 22 to 36 s each on 4 vCPUs (AMD EPYC).", "PBEsol+U search for the lowest filling of the orbitals (38 atoms, 9 k-points, spin-polarised, light settings): 20 min on 4 vCPUs (AMD EPYC).", "Together these used 5.2 vCPU-hours."]}}